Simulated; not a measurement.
{"reaction": "[VF(H₂O)₅]²⁺ + F⁻ ⇌ [VF₂(H₂O)₄]⁺ + H₂O", "what": "Binding of F⁻, to give V(III) with 2 × fluoride, at a net charge of +1", "ligand": {"name": "fluoride", "as_a_neutral_molecule": "HF", "SMILES_without_its_movable_protons,_and_with_its_donors_numbered": "[F-:1]"}, "about": "An equilibrium in water at 25 °C and infinite dilution, of the sort that decides what wet etches, cleans and polishes dissolve and keep in solution. A complex here has one central atom, and is given in its lowest form found, with whatever number of bound waters that has. Ions and ligands are crossed to fill series, so many of these species would really precipitate, polymerise or react further, or form too slowly to be seen, and none of that is considered.", "series": ["Binding of F⁻, to give M(III) with 2 × fluoride, at a net charge of +1", "Binding of L, with a charge of −1, to give V(III) with 2 × L, at a net charge of +1", "Binding of F⁻, to give V(III) with n × fluoride, at a net charge of +3 − n"], "method": {"solvent": "There are two models of the water, both inside a continuum. The fuller one gives each solute 12 explicit outer waters, beyond any that are bound to its centre. The other has no outer waters. The continuum has no hydrogen bonds, and hydrates small or highly charged ions too weakly, so without outer waters a reaction that neutralises charge is often too favourable by many powers of ten.", "structures": "The learned potential OrbMol-v2, with a cheap continuum and corrections from DFT, searched the number of bound waters, the donors, the protons' places, the shape and the conformation. The lowest forms were then relaxed in B3LYP-D4 by PySCF, in C-PCM water with SMD's radii, with def2-SVP on H to F, def2-TZVP on heavier atoms (less the main groups' f functions), and diffuse functions on N, chalcogens and halogens. They were ranked by their free energy in ωB97M-V, the main method, less 8 kJ/mol for each bound water, which is our estimate of its gain from outer waters. The lowest was given outer waters, as were any close second and any likely form with one or two more bound waters, which may last only among outer ones. The lowest of those was then taken, by that method and the potential's vibrations, or by DFT's own where those were in doubt. It's used in every method. The model with no outer waters uses the form from which that cluster was begun, which needn't be its own lowest. Except under its clusters, a species is described below as it is with no outer waters.", "outer_waters": "The learned potential searched about 250 arrangements of the outer waters on that form, and B3LYP-D4 relaxed the whole of the likeliest cluster in which the solute keeps its protons and ligands. Its vibrations are from one-sided differences of DFT's forces, less the potential's estimate of their anharmonic error. A solute X has the chemical potential of X(H₂O)₁₂, less that of (H₂O)₁₂ at a twelfth of the liquid's concentration. One minimum so stands for the liquid's many arrangements. Bound waters may come off as it relaxes, which leaves more than 12 outer ones, and those further ones are subtracted at water's own chemical potential. The solute's conformation isn't searched again among the waters, so it may keep an inner hydrogen bond that they would really open. A free ligand, or an ion with only water's ligands, usually has the mean of two or three independent searches. Any CCSD(T) value with outer waters is ωB97M-V's, plus what CCSD(T) changes in the reaction without them, in which each proton is for this counted as H₃O⁺ less H₂O. There is none if a species has another form among the waters.", "free_energies": "All methods share the terms for nuclear motion: a rigid rotor with B3LYP-D4's unscaled harmonic vibrations, from differences of its forces, with Grimme's free-rotor entropy for modes under about 100 cm⁻¹. Small imaginary wavenumbers, which waters' nearly free turns often give, count as real. The terms include the spin's multiplicity and the symmetry number, which for a complex and its clusters is that of its donors on the nearest ideal polyhedron, halved if it's chiral and its ligand isn't. A linear complex has the whole molecule's, if that is larger. Other forms, conformers and orbital degeneracy aren't counted. Solutes are at 1 mol/L, and water is the pure liquid.", "energies": "Final energies are single points by PySCF, in the def2-TZVPD basis with density fitting, in SMD's continuum of water at 25 °C, with SMD18's radii for Br and I and at least 2 Å for each metal. Elements past Kr have def2's scalar-relativistic core potentials, and there is no other relativity, no spin–orbit coupling and no counterpoise correction. The second continuum is C-PCM, with 1.2 times the van der Waals radii (1.32 Å for H, and at least 2.4 Å for metals) and no surface tensions. The values in a vacuum are on the same structures. There most ions with two or more negative charges don't bind their last electrons, which only the basis holds in. Open shells are unrestricted. Several fillings of the centre's open shell were tried where its levels lie close.", "water": "With outer waters, a water molecule's chemical potential is the step from (H₂O)₁₂ to (H₂O)₁₃, by the means of about 16 searches of each. Without them, it's that of one molecule in the continuum, at 55.34 mol/L.", "properties": "Charges, spins and Wiberg's bond orders are of ωB97M-V's orbitals in SMD, in intrinsic atomic orbitals that are built on the free atoms' Hartree–Fock orbitals. The frontier levels are that calculation's too, where the lowest empty one is often a diffuse state, and the dipole is about the centre of mass.", "tests": "Of 464 species that were searched again with twice the starts, 13 came out over 14 kJ/mol lower with outer waters, which is 2.5 powers of ten in a constant, and 13 as much higher. The largest fall was 25 kJ/mol. Of 925 searches of outer waters on ions that had several, 1 ended over 25 kJ/mol above their middle one, or the lower of two. Such a stray is left out, but wouldn't be noticed in a complex with a ligand, which nearly always has only one. In 189 reactions with no outer waters, ωB97M-V/def2-QZVPPD was 2.9 kJ/mol from the main method on average (4.2% of their free energies' mean size). In 189 reactions with no outer waters, ωB97M-V by Psi4 was 0.9 kJ/mol from the main method on average (1.3% of their free energies' mean size).", "runs": "The runs below include those on rival forms, whose warnings needn't apply to the forms that are used."}, "results": [{"model": "with 12 outer waters", "equation": "[VF(H₂O)₅]²⁺ + F⁻ ⇌ [VF₂(H₂O)₄]⁺ + H₂O", "known_error": "Against 553 binding constants that were measured, or follow from measured constants, ωB97M-V's values with 12 outer waters were 2.5 powers of ten off on average (50% of their mean size), with a mean error of +1.8. The other methods' average misses were: PBE0-D3(BJ) 3.3, r²SCAN-D4 2.9, CCSD(T) 2.5 (on 131). Between like-charged cases that differ only in the ion or the ligand, the 2741 changes were off by 67% of their measured mean size, and 92% of the 1754 of a power of ten or more had the right sign. Within one oxidation state, the 2708 changes were off by 67% of their measured mean size, and 92% of the 1736 of a power of ten or more had the right sign. The check of ωB97M-V, whose marks were 2 powers of ten, 50% and 85%, was missed. For the 270 with a ligand that we class, like this one, as binding by one donor, the mean error was +0.3, with a standard deviation of 1.9. For the 137 with this case's charges, the mean error was +1.3, with a standard deviation of 2.0. For the 44 with this ligand, the mean error was +0.1, with a standard deviation of 1.5. Too few have this ion to give an error for those.", "scatter": "Independent searches of one solute's outer waters scatter by about 6 kJ/mol, which here is a standard deviation of about 1.5 in the value.", "log₁₀ K of binding": {"ωB97M-V": 5.7, "PBE0-D3(BJ)": 5.8, "r²SCAN-D4": 6.0}, "agreement": "The 3 methods agree in sign, and span 0.3, or 5% of ωB97M-V's value. They share the structures and the model of the water, whose errors aren't in that spread."}, {"model": "with no outer waters", "equation": "[VF(H₂O)₅]²⁺ + F⁻ ⇌ [VF₂(H₂O)₄]⁺ + H₂O", "known_error": "Against 553 binding constants that were measured, or follow from measured constants, ωB97M-V's values with no outer waters were 9.3 powers of ten off on average (185% of their mean size), with a mean error of +9.3. The other methods' average misses were: PBE0-D3(BJ) 10.0, r²SCAN-D4 10.1, LC-ωPBE-D3(BJ) 10.4, CCSD(T) 9.1 (on 188). Between like-charged cases that differ only in the ion or the ligand, the 2741 changes were off by 121% of their measured mean size, and 93% of the 1754 of a power of ten or more had the right sign. Within one oxidation state, the 2708 changes were off by 120% of their measured mean size, and 93% of the 1736 of a power of ten or more had the right sign. The check of ωB97M-V, whose marks were 2 powers of ten, 50% and 85%, was missed. For the 270 with a ligand that we class, like this one, as binding by one donor, the mean error was +6.9, with a standard deviation of 5.1. For the 137 with this case's charges, the mean error was +7.7, with a standard deviation of 4.2. For the 44 with this ligand, the mean error was +14.4, with a standard deviation of 3.7. Too few have this ion to give an error for those.", "log₁₀ K of binding": {"ωB97M-V": 21.8, "PBE0-D3(BJ)": 21.8, "r²SCAN-D4": 23.3, "LC-ωPBE-D3(BJ)": 21.0}, "agreement": "The 4 methods agree in sign, and span 2.3, or 11% of ωB97M-V's value. They share the structures and the model of the water, whose errors aren't in that spread.", "in_another_continuum": {"ωB97M-V in C-PCM": 26.3}}], "free_energy's_parts_kJ_per_mol": {"ωB97M-V energy in a vacuum": -1039.8, "ωB97M-V SMD solvation": 918.2, "B3LYP-D4 nuclear motion, with spin and symmetry": -3.0, "total with no outer waters": -124.6, "ωB97M-V change to the model with outer waters": 92.0, "total with 12 outer waters": -32.6}, "species": [{"species": "[VF(H₂O)₅]²⁺", "spin": "triplet", "spins_tried": ["triplet"], "ωB97M-V_⟨S²⟩": 2.005, "coordination_number": 6, "shape": "octahedral", "opposite_each_other": ["F and H₂O", "H₂O and H₂O", "H₂O and H₂O"], "bonds_to_the_centre": [{"donor": "F", "B3LYP-D4_lengths_Å": [1.816], "ωB97M-V_bond_orders": [0.7]}, {"donor": "H₂O", "B3LYP-D4_lengths_Å": [2.028, 2.042, 2.061, 2.073, 2.074], "ωB97M-V_bond_orders": [0.38, 0.36, 0.33, 0.32, 0.32]}], "ωB97M-V_charges_e": {"V": 1.56, "F": -0.57, "H₂O, on average": 0.2}, "ωB97M-V_spin_on_the_centre": 1.96, "most_positive_proton": {"on": "O", "ωB97M-V_charge_e": 0.453, "B3LYP-D4_bond_length_Å": 0.973}, "ωB97M-V_levels_eV": {"highest filled": -10.426, "lowest empty": -0.727}, "ωB97M-V_dipole_D": 6.99, "ωB97M-V_SMD_solvation_energy_kJ_per_mol": -971.6, "B3LYP-D4_zero_point_energy_kJ_per_mol": 329.8, "symmetry_number": 4, "searched": {"relaxations by the learned potential": 132, "constitutions ranked by DFT": 6, "forms that DFT began to relax": 6}, "other_forms": [{"form": "[VF(H₂O)₆]²⁺", "spin": "triplet", "shape": "capped trigonal prismatic", "donors": {"F": 1, "H₂O": 6}, "free_energy_above_it_with_no_outer_waters_kJ_per_mol": {"ωB97M-V": 33.5, "PBE0-D3(BJ)": 39.9, "r²SCAN-D4": 29.4, "LC-ωPBE-D3(BJ)": 44.2}}], "its_clusters_with_outer_waters": [{"hydrogen_bonds_given_to_the_outer_waters": 10, "hydrogen_bonds_taken_from_them": 1, "ωB97M-V_charge_on_them_e": 0.81, "B3LYP-D4_bonds_to_the_centre_Å": {"F": [1.853], "H₂O": [2.026, 2.037, 2.037, 2.059, 2.092]}, "ωB97M-V_chemical_potential_less_that_with_no_outer_waters_kJ_per_mol": -57.9}]}, {"species": "F⁻", "spin": "singlet", "ωB97M-V_most_negative_donor's_charge_e": -1.0, "ωB97M-V_levels_eV": {"highest filled": -10.196, "lowest empty": 3.901}, "ωB97M-V_dipole_D": 0.0, "ωB97M-V_SMD_solvation_energy_kJ_per_mol": -358.7, "B3LYP-D4_zero_point_energy_kJ_per_mol": 0.0, "symmetry_number": 1, "its_clusters_with_outer_waters": [{"hydrogen_bonds_given_to_the_outer_waters": 0, "hydrogen_bonds_taken_from_them": 5, "ωB97M-V_charge_on_them_e": -0.36, "ωB97M-V_chemical_potential_less_that_with_no_outer_waters_kJ_per_mol": -73.5}, {"hydrogen_bonds_given_to_the_outer_waters": 0, "hydrogen_bonds_taken_from_them": 4, "ωB97M-V_charge_on_them_e": -0.35, "ωB97M-V_chemical_potential_less_that_with_no_outer_waters_kJ_per_mol": -68.4}, {"hydrogen_bonds_given_to_the_outer_waters": 0, "hydrogen_bonds_taken_from_them": 4, "ωB97M-V_charge_on_them_e": -0.33, "ωB97M-V_chemical_potential_less_that_with_no_outer_waters_kJ_per_mol": -70.5}]}, {"species": "[VF₂(H₂O)₄]⁺", "spin": "triplet", "spins_tried": ["triplet"], "ωB97M-V_⟨S²⟩": 2.005, "coordination_number": 6, "shape": "octahedral", "opposite_each_other": ["F and H₂O", "F and H₂O", "H₂O and H₂O"], "bonds_to_the_centre": [{"donor": "F", "B3LYP-D4_lengths_Å": [1.83, 1.835], "ωB97M-V_bond_orders": [0.65, 0.64]}, {"donor": "H₂O", "B3LYP-D4_lengths_Å": [2.081, 2.104, 2.104, 2.134], "ωB97M-V_bond_orders": [0.3, 0.29, 0.3, 0.26]}], "ωB97M-V_charges_e": {"V": 1.54, "F, on average": -0.61, "H₂O, on average": 0.17}, "ωB97M-V_spin_on_the_centre": 1.94, "most_positive_proton": {"on": "O", "ωB97M-V_charge_e": 0.446, "B3LYP-D4_bond_length_Å": 0.972}, "ωB97M-V_levels_eV": {"highest filled": -9.709, "lowest empty": 0.011}, "ωB97M-V_dipole_D": 11.58, "ωB97M-V_SMD_solvation_energy_kJ_per_mol": -381.3, "B3LYP-D4_zero_point_energy_kJ_per_mol": 269.7, "symmetry_number": 2, "searched": {"relaxations by the learned potential": 132, "constitutions ranked by DFT": 7, "forms that DFT began to relax": 6}, "B3LYP-D4_harmonic_wavenumbers_cm⁻¹": "67i 62 86 95 127 135 148 156 172 181 191 205 220 290 335 344 386 394 411 430 466 559 583 612 624 628 656 1574 1577 1581 1585 3736 3738 3740 3742 3806 3810 3816 3816", "B3LYP-D4_atoms_Å": "V 0.000 0.000 0.000; F 0.893 -1.534 -0.467; F -0.302 -0.314 1.778; O 0.300 0.624 -2.018; O -0.997 1.827 0.036; O -1.866 -0.834 -0.500; O 1.804 0.976 0.467; H 0.676 -0.038 -2.621; H -0.456 1.018 -2.486; H -1.938 1.852 0.278; H -0.575 2.603 0.442; H -1.936 -1.226 -1.387; H -2.219 -1.501 0.113; H 1.865 1.411 1.334; H 2.131 1.623 -0.181", "its_clusters_with_outer_waters": [{"hydrogen_bonds_given_to_the_outer_waters": 8, "hydrogen_bonds_taken_from_them": 3, "ωB97M-V_charge_on_them_e": 0.51, "B3LYP-D4_bonds_to_the_centre_Å": {"F": [1.887, 1.889], "H₂O": [2.047, 2.054, 2.068, 2.079]}, "ωB97M-V_chemical_potential_less_that_with_no_outer_waters_kJ_per_mol": -45.8}], "the_first_cluster's_B3LYP-D4_atoms_Å": "V 0.000 0.000 0.000; F 1.239 -1.240 -0.704; F 0.222 -0.523 1.799; O -0.331 0.736 -1.888; O -1.393 1.378 0.593; O -1.490 -1.412 -0.250; O 1.558 1.357 0.230; H 0.347 0.655 -2.616; H -1.250 0.670 -2.282; H -2.323 1.304 0.251; H -1.190 2.347 0.669; H -1.768 -1.641 -1.178; H -2.316 -1.356 0.296; H 1.491 2.029 0.961; H 1.882 1.842 -0.573; O -3.672 -1.154 1.338; H -3.151 -0.978 2.167; H -4.226 -1.929 1.515; O -0.840 4.017 0.629; H -0.643 4.036 -0.344; H -1.566 4.641 0.782; O 1.630 0.657 -3.689; H 1.456 0.701 -4.641; H 2.118 -0.193 -3.520; O 1.260 3.197 2.162; H 0.527 3.671 1.704; H 1.988 3.835 2.217; O -2.807 0.768 -2.834; H -2.745 1.656 -3.264; H -3.301 0.895 -1.993; O -1.962 -0.668 3.369; H -1.137 -0.582 2.836; H -2.076 0.193 3.799; O 2.407 2.675 -2.008; H 3.343 2.920 -2.058; H 2.264 2.001 -2.714; O -3.908 0.998 -0.293; H -4.586 1.642 -0.038; H -4.038 0.211 0.288; O 2.751 -1.635 -2.847; H 2.259 -1.550 -1.996; H 3.688 -1.570 -2.610; O -0.276 3.556 -1.972; H 0.685 3.652 -2.123; H -0.361 2.586 -1.833; O -2.267 3.232 -3.924; H -2.941 3.925 -3.848; H -1.551 3.501 -3.306; O -2.321 -1.957 -2.753; H -1.600 -2.243 -3.335; H -2.517 -1.033 -3.021"}], "run_times": ["a search by a learned potential (OrbMol-v2, with a cheap continuum), with single points and forces by B3LYP-D4 in C-PCM water in PySCF, 2 runs (18 to 20 atoms): 162 to 275 s each on 8 vCPUs (AMD EPYC, Intel Xeon).", "relaxation of the likeliest forms by B3LYP-D4 in C-PCM water, in PySCF, 3 runs (17 to 20 atoms): 301 to 718 s each on 8 vCPUs (AMD EPYC, Intel Xeon).", "a search by a learned potential (OrbMol-v2, with a cheap continuum), with single points by B3LYP-D4 in C-PCM water in PySCF (3 atoms): 18 s on 8 vCPUs (AMD EPYC).", "relaxation of the likeliest forms by B3LYP-D4 in C-PCM water, in PySCF (3 atoms): 17 s on 4 vCPUs (AMD EPYC).", "vibrations by B3LYP-D4 in C-PCM water, in PySCF (3 atoms): 5 s on 4 vCPUs (AMD EPYC).", "def2-TZVPD single points in PySCF, in four functionals in SMD water, and in ωB97M-V also in C-PCM and a vacuum, 10 runs (1 to 20 atoms): 8 to 560 s each on 4 vCPUs (AMD EPYC, Intel Xeon).", "vibrations by B3LYP-D4 in C-PCM water, in PySCF, 4 runs (15 to 20 atoms): 208 to 566 s each on 16 vCPUs (AMD EPYC).", "a search of outer waters by a learned potential (OrbMol-v2, with a cheap continuum), 5 runs (37 to 53 atoms): 409 to 1,027 s each on 32 vCPUs (AMD EPYC).", "relaxation with outer waters by B3LYP-D4 in C-PCM water, in PySCF, 5 runs (37 to 53 atoms): 219 to 1,585 s each on 16 vCPUs (AMD EPYC, Intel Xeon).", "vibrations with outer waters by B3LYP-D4 in C-PCM water, in PySCF, 9 runs (37 to 53 atoms): 590 to 1,912 s each on 32 vCPUs (AMD EPYC).", "def2-TZVPD single points in PySCF, in three functionals in SMD water, 2 runs (51 to 53 atoms): 1,530 to 1,689 s each on 16 vCPUs (AMD EPYC).", "single point by B3LYP-D4 in C-PCM water, in PySCF (1 atoms): 10 s on 4 vCPUs (AMD EPYC).", "def2-TZVPD single points in PySCF, in three functionals in SMD water, 3 runs (37 atoms): 510 to 528 s each on 8 vCPUs (AMD EPYC)."]}